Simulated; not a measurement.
{"material": "amorphous MgO on GaSb", "family": "amorphous insulators on silicon, germanium and other cubic channels", "design": {"channel": "GaSb", "host": "Mg", "guest": null, "share": 0.3, "nitrogen": 0}, "what": "one periodic stack of amorphous MgO and GaSb(001), with two interfaces", "formula": "Ga48Mg99O111Sb40", "method": "A stack is periodic, with two abrupt interfaces on GaSb(001), and has no native oxide, interlayer, hydrogen or fixed charge. Both of the channel's faces end in Ga. The insulator has just enough extra anions to take the electrons of the faces' cut bonds. The insulator was melted and quenched between the faces by the learned potential PET-MAD, with every mass set to 25 u, under restraints that keep the channel whole, its back bonds free of anions, the anions apart and the film unpolarised. Then r²SCAN relaxed it for up to about eight steps at one k-point, with the channel's inner planes held, and lined up the two sides by the potentials at their atoms. The insulator's edges are medians over 6 cells of the glass alone, which PET-MAD quenched and r²SCAN relaxed. They are from PBE0 with 1/ε∞ of exact exchange, in one snapshot of PET-MAD's zero-point and 300 K vibrations. The channel's edges are HSE06's at r²SCAN's lattice, with the valence edge raised as spin–orbit coupling raises r²SCAN's. The code is our DFT code, but for the channel's lattice and spin–orbit shift and the glass's ε∞, which are VASP's.", "check_against_measurements": {"summary": "This method failed its check, against internal photoemission from one group on 12 channels and photoemission from seven groups on silicon. Between channels, a change in the insulator's conduction edge over the channel's valence edge was 0.68 eV off (root mean square), where 0.5 was allowed and predicting no change gives 0.70. A change of insulator was 0.69 eV off for electrons, against 0.64, and 0.87 for holes, against 0.92. Without silica, both were about twice as far off as predicting no change. Against internal photoemission, the conduction edges of insulators other than silica lay 0.5 eV too low on silicon, on average, and 0.5 eV too high on germanium. Barriers for holes were 0.7 eV too high on average, and Al₂O₃'s and HfO₂'s on silicon 0.9 to 2.3 eV too high. Nine of the alloy channels weren't compared, SiGe among them. The channel's gap, which the barrier for electrons subtracts, is unchecked, as are the density, the permittivity and the bonds.", "properties": {}}, "caveats": ["The potential feels no long-range field, and it sets where the ions near the interface end up, and so the interface's dipole. Melting eight pairs again in r²SCAN moved their mean barriers by up to 0.7 eV, and the standard errors leave that out.", "A stack has a gap if r²SCAN gives it over 0.3 eV at its one k-point. The others are averaged in, and the mean is unsound if they are the majority.", "By our own rule, a cell is partly crystallised if its cations' strongest Bragg peak is over half a perfect crystal's. Glassy ones have 0.15 to 0.4 of it, and some lie between.", "The hybrid's gaps of these glasses can miss those of real films by about 2 eV either way. Silica's is 9.9 eV against a measured 8.9 (Afanas'ev and Stesmans, 2000)."], "this_stack": {"electron_barrier_ev": 1.446, "hole_barrier_ev": 3.698, "r2scan_gap_at_one_k_point_ev": 1.152}, "mean_of_all_stacks": {"electron_barrier_ev": 1.693, "hole_barrier_ev": 3.451, "percent_with_a_gap": 100.0}, "partly_crystallised": false, "strongest_bragg_peak_of_the_cations": 0.133, "mean_atom_of_the_channel_faces": {"bonds_to_insulator_anions": 2.0, "bonds_to_insulator_cations": 0.438, "bonds_along_the_face": 0.0, "share_with_under_four_bonds": 0.0}, "largest_force_left_ev_angstrom": 0.431, "quench_ps": 13.8, "structure_from_learned_potential": {"lattice_angstrom": [[12.272, 0.0, 0.0], [0.0, 12.272, 0.0], [0.0, 0.0, 34.694]], "sites_fractional": [["Ga", 0.9771, 0.0081, 0.4414], ["Ga", 0.2715, 0.2797, 0.4467], ["Ga", 0.9501, 0.4848, 0.4394], ["Ga", 0.2653, 0.7918, 0.4378], ["Ga", 0.4646, 0.9904, 0.4536], ["Ga", 0.753, 0.2881, 0.4479], ["Ga", 0.4805, 0.4875, 0.4437], ["Ga", 0.7796, 0.7958, 0.4439], ["Sb", 0.122, 0.3838, 0.4027], ["Sb", 0.3699, 0.1279, 0.4016], ["Sb", 0.1178, 0.8917, 0.3963], ["Sb", 0.3687, 0.6289, 0.4], ["Sb", 0.6235, 0.3873, 0.3982], ["Sb", 0.8644, 0.1452, 0.4004], ["Sb", 0.6172, 0.8888, 0.4053], ["Sb", 0.8662, 0.6393, 0.3964], ["Ga", 0.0025, 0.2529, 0.3555], ["Ga", 0.2523, 0.0055, 0.3534], ["Ga", 0.0036, 0.7524, 0.3534], ["Ga", 0.2481, 0.5015, 0.3544], ["Ga", 0.5, 0.2503, 0.3556], ["Ga", 0.7468, 0.0032, 0.3568], ["Ga", 0.5051, 0.7546, 0.3568], ["Ga", 0.7505, 0.5056, 0.3528], ["Sb", 0.125, 0.125, 0.3095], ["Sb", 0.375, 0.375, 0.3095], ["Sb", 0.125, 0.625, 0.3095], ["Sb", 0.375, 0.875, 0.3095], ["Sb", 0.625, 0.125, 0.3095], ["Sb", 0.875, 0.375, 0.3095], ["Sb", 0.625, 0.625, 0.3095], ["Sb", 0.875, 0.875, 0.3095], ["Ga", 0.0, 0.0, 0.2653], ["Ga", 0.25, 0.25, 0.2653], ["Ga", 0.0, 0.5, 0.2653], ["Ga", 0.25, 0.75, 0.2653], ["Ga", 0.5, 0.0, 0.2653], ["Ga", 0.75, 0.25, 0.2653], ["Ga", 0.5, 0.5, 0.2653], ["Ga", 0.75, 0.75, 0.2653], ["Sb", 0.125, 0.375, 0.2211], ["Sb", 0.375, 0.125, 0.2211], ["Sb", 0.125, 0.875, 0.2211], ["Sb", 0.375, 0.625, 0.2211], ["Sb", 0.625, 0.375, 0.2211], ["Sb", 0.875, 0.125, 0.2211], ["Sb", 0.625, 0.875, 0.2211], ["Sb", 0.875, 0.625, 0.2211], ["Ga", 0.0, 0.25, 0.1769], ["Ga", 0.25, 0.0, 0.1769], ["Ga", 0.0, 0.75, 0.1769], ["Ga", 0.25, 0.5, 0.1769], ["Ga", 0.5, 0.25, 0.1769], ["Ga", 0.75, 0.0, 0.1769], ["Ga", 0.5, 0.75, 0.1769], ["Ga", 0.75, 0.5, 0.1769], ["Sb", 0.125, 0.125, 0.1326], ["Sb", 0.375, 0.375, 0.1326], ["Sb", 0.125, 0.625, 0.1326], ["Sb", 0.375, 0.875, 0.1326], ["Sb", 0.625, 0.125, 0.1326], ["Sb", 0.875, 0.375, 0.1326], ["Sb", 0.625, 0.625, 0.1326], ["Sb", 0.875, 0.875, 0.1326], ["Ga", 0.0038, 0.9946, 0.0867], ["Ga", 0.2577, 0.2414, 0.0917], ["Ga", 0.999, 0.5047, 0.0886], ["Ga", 0.2465, 0.7493, 0.0846], ["Ga", 0.5079, 0.9959, 0.0884], ["Ga", 0.7439, 0.2529, 0.087], ["Ga", 0.4982, 0.5053, 0.086], ["Ga", 0.7464, 0.7522, 0.0866], ["Sb", 0.1317, 0.3677, 0.0528], ["Sb", 0.3802, 0.1209, 0.0461], ["Sb", 0.1253, 0.8783, 0.0364], ["Sb", 0.3652, 0.6165, 0.0378], ["Sb", 0.6259, 0.3842, 0.0396], ["Sb", 0.87, 0.1194, 0.0455], ["Sb", 0.629, 0.8813, 0.039], ["Sb", 0.8761, 0.6322, 0.0418], ["Ga", 0.9997, 0.2512, 0.0102], ["Ga", 0.2797, 0.9879, 0.995], ["Ga", 0.9689, 0.7796, 0.9927], ["Ga", 0.2491, 0.4561, 0.9979], ["Ga", 0.4677, 0.2776, 0.0023], ["Ga", 0.7852, 0.9997, 0.9905], ["Ga", 0.4676, 0.7771, 0.0002], ["Ga", 0.7964, 0.4696, 0.9982], ["O", 0.5366, 0.0843, 0.6649], ["O", 0.3304, 0.038, 0.7559], ["Mg", 0.4372, 0.1557, 0.7845], ["O", 0.4157, 0.9025, 0.6877], ["Mg", 0.7867, 0.0658, 0.888], ["Mg", 0.0913, 0.2734, 0.6894], ["O", 0.4554, 0.1639, 0.8874], ["O", 0.689, 0.8854, 0.6657], ["O", 0.8922, 0.9041, 0.9745], ["O", 0.2016, 0.3858, 0.681], ["O", 0.4855, 0.071, 0.4986], ["O", 0.4562, 0.4749, 0.9053], ["O", 0.044, 0.0469, 0.4874], ["Mg", 0.9511, 0.4689, 0.6844], ["O", 0.9894, 0.3229, 0.5433], ["Mg", 0.9738, 0.1556, 0.5306], ["O", 0.1667, 0.6202, 0.7831], ["O", 0.1687, 0.5705, 0.607], ["Mg", 0.7738, 0.5482, 0.7361], ["O", 0.0615, 0.8069, 0.8659], ["O", 0.9669, 0.8183, 0.5338], ["O", 0.2294, 0.4972, 0.5182], ["Mg", 0.2998, 0.601, 0.6349], ["Mg", 0.9461, 0.7353, 0.8291], ["O", 0.3014, 0.2493, 0.7903], ["O", 0.3099, 0.7959, 0.8144], ["O", 0.0681, 0.2198, 0.9646], ["Mg", 0.4025, 0.8372, 0.922], ["Mg", 0.1984, 0.2, 0.606], ["O", 0.5645, 0.1079, 0.7478], ["Mg", 0.6857, 0.7773, 0.6217], ["O", 0.3274, 0.1132, 0.6002], ["O", 0.2989, 0.7565, 0.6405], ["O", 0.6228, 0.5074, 0.8237], ["O", 0.8328, 0.4989, 0.947], ["Mg", 0.6361, 0.8747, 0.9387], ["Mg", 0.9357, 0.3753, 0.7938], ["O", 0.1467, 0.4667, 0.9595], ["Mg", 0.3315, 0.9958, 0.6417], ["O", 0.7893, 0.2761, 0.6214], ["O", 0.7773, 0.7382, 0.4927], ["Mg", 0.8318, 0.9583, 0.67], ["Mg", 0.6563, 0.2805, 0.5861], ["Mg", 0.6911, 0.0947, 0.5149], ["Mg", 0.2819, 0.9151, 0.7201], ["Mg", 0.568, 0.2972, 0.7436], ["O", 0.4634, 0.0361, 0.8175], ["Mg", 0.7498, 0.558, 0.5866], ["Mg", 0.8756, 0.8896, 0.7615], ["Mg", 0.7687, 0.0201, 0.5835], ["Mg", 0.5058, 0.245, 0.6705], ["O", 0.6718, 0.4244, 0.7534], ["Mg", 0.0274, 0.6043, 0.7546], ["O", 0.713, 0.8996, 0.7639], ["Mg", 0.812, 0.3524, 0.8931], ["Mg", 0.7906, 0.3397, 0.7239], ["O", 0.8019, 0.6729, 0.624], ["O", 0.9085, 0.367, 0.9986], ["O", 0.9969, 0.3725, 0.9041], ["Mg", 0.8362, 0.9118, 0.5145], ["O", 0.0735, 0.1674, 0.6451], ["Mg", 0.8928, 0.4411, 0.5202], ["O", 0.8402, 0.2551, 0.7739], ["O", 0.5327, 0.7409, 0.6315], ["Mg", 0.9328, 0.1632, 0.7359], ["O", 0.119, 0.9278, 0.7184], ["Mg", 0.0101, 0.5874, 0.6029], ["Mg", 0.9006, 0.8585, 0.919], ["O", 0.854, 0.3918, 0.466], ["O", 0.1673, 0.9554, 0.6223], ["Mg", 0.035, 0.7931, 0.7148], ["Mg", 0.4156, 0.3148, 0.9129], ["Mg", 0.409, 0.3669, 0.5888], ["O", 0.628, 0.1101, 0.5703], ["O", 0.9999, 0.7726, 0.7733], ["Mg", 0.2142, 0.8454, 0.8557], ["Mg", 0.2182, 0.302, 0.8355], ["O", 0.5103, 0.275, 0.6167], ["Mg", 0.7121, 0.8082, 0.7151], ["Mg", 0.2233, 0.2366, 0.9576], ["O", 0.7549, 0.854, 0.5772], ["Mg", 0.1773, 0.5186, 0.8232], ["O", 0.0031, 0.6336, 0.6993], ["Mg", 0.1651, 0.79, 0.6127], ["Mg", 0.5223, 0.5784, 0.6309], ["O", 0.4592, 0.9483, 0.6017], ["Mg", 0.4549, 0.0909, 0.9392], ["Mg", 0.8827, 0.1851, 0.6546], ["O", 0.2212, 0.2519, 0.4964], ["O", 0.9728, 0.7234, 0.9427], ["O", 0.7865, 0.7297, 0.8221], ["Mg", 0.0277, 0.9724, 0.8509], ["O", 0.4082, 0.5003, 0.7577], ["O", 0.7961, 0.4725, 0.6883], ["Mg", 0.3243, 0.827, 0.5166], ["Mg", 0.4922, 0.1153, 0.6052], ["O", 0.0817, 0.0948, 0.8822], ["O", 0.6746, 0.5829, 0.895], ["Mg", 0.409, 0.7924, 0.5967], ["Mg", 0.3496, 0.6554, 0.7713], ["O", 0.2323, 0.9576, 0.522], ["Mg", 0.6961, 0.3764, 0.8064], ["O", 0.1099, 0.1168, 0.563], ["O", 0.8431, 0.069, 0.5354], ["O", 0.6821, 0.6719, 0.7419], ["Mg", 0.7371, 0.838, 0.8595], ["Mg", 0.3514, 0.4389, 0.7072], ["O", 0.2636, 0.7586, 0.5643], ["Mg", 0.9847, 0.4366, 0.9557], ["Mg", 0.4588, 0.7635, 0.8357], ["Mg", 0.4696, 0.0011, 0.8696], ["Mg", 0.6653, 0.113, 0.7022], ["O", 0.4187, 0.284, 0.7169], ["O", 0.5336, 0.7487, 0.9534], ["O", 0.0764, 0.3929, 0.8238], ["O", 0.0113, 0.7454, 0.6209], ["O", 0.3592, 0.8688, 0.9776], ["O", 0.4096, 0.7028, 0.8865], ["Mg", 0.5762, 0.2046, 0.8511], ["Mg", 0.809, 0.6395, 0.9197], ["Mg", 0.9993, 0.2049, 0.913], ["O", 0.5913, 0.8622, 0.8372], ["O", 0.9149, 0.4949, 0.7586], ["O", 0.6513, 0.3112, 0.8874], ["O", 0.3093, 0.442, 0.838], ["O", 0.6413, 0.6207, 0.5503], ["O", 0.8249, 0.0944, 0.6996], ["Mg", 0.5319, 0.9612, 0.5436], ["O", 0.8726, 0.9439, 0.8696], ["O", 0.1663, 0.5624, 0.88], ["Mg", 0.1487, 0.5942, 0.4845], ["Mg", 0.4891, 0.6385, 0.5409], ["O", 0.8811, 0.903, 0.4582], ["O", 0.7598, 0.4057, 0.5538], ["O", 0.6541, 0.2757, 0.6946], ["Mg", 0.9053, 0.7079, 0.6634], ["Mg", 0.1526, 0.3519, 0.5368], ["O", 0.8834, 0.0351, 0.6239], ["O", 0.7154, 0.0359, 0.944], ["Mg", 0.3395, 0.5559, 0.8782], ["O", 0.5125, 0.9544, 0.9199], ["O", 0.6679, 0.9353, 0.513], ["Mg", 0.0574, 0.6721, 0.8979], ["Mg", 0.1585, 0.4169, 0.9064], ["O", 0.3742, 0.8708, 0.4627], ["O", 0.1905, 0.7477, 0.4834], ["O", 0.6992, 0.0964, 0.8381], ["O", 0.6661, 0.2309, 0.4858], ["Mg", 0.9765, 0.4686, 0.8607], ["Mg", 0.6636, 0.778, 0.5313], ["Mg", 0.1825, 0.1013, 0.5073], ["Mg", 0.6178, 0.4633, 0.5326], ["O", 0.4054, 0.5619, 0.6725], ["Mg", 0.3979, 0.3835, 0.7962], ["O", 0.5382, 0.286, 0.8024], ["O", 0.1554, 0.9478, 0.8107], ["Mg", 0.4437, 0.0497, 0.7118], ["Mg", 0.5914, 0.4573, 0.8759], ["O", 0.4917, 0.3485, 0.5391], ["Mg", 0.1359, 0.0531, 0.6818], ["Mg", 0.5071, 0.2356, 0.4969], ["O", 0.2374, 0.3448, 0.5877], ["Mg", 0.8952, 0.3569, 0.5907], ["O", 0.5012, 0.6917, 0.7892], ["Mg", 0.9147, 0.6774, 0.5113], ["Mg", 0.7574, 0.5809, 0.8441], ["Mg", 0.0955, 0.8786, 0.5084], ["O", 0.835, 0.2024, 0.911], ["O", 0.2894, 0.0853, 0.6858], ["O", 0.9895, 0.4422, 0.628], ["Mg", 0.8924, 0.7679, 0.5835], ["O", 0.4017, 0.5562, 0.5841], ["O", 0.6341, 0.4757, 0.6169], ["Mg", 0.5384, 0.9156, 0.652], ["O", 0.9053, 0.5873, 0.5587], ["O", 0.285, 0.7605, 0.7338], ["O", 0.245, 0.2794, 0.8998], ["O", 0.3139, 0.9468, 0.8803], ["Mg", 0.7073, 0.3876, 0.6544], ["O", 0.937, 0.0353, 0.7785], ["O", 0.9233, 0.616, 0.8704], ["Mg", 0.2542, 0.5983, 0.5618], ["O", 0.2906, 0.0882, 0.9526], ["O", 0.4933, 0.5355, 0.495], ["Mg", 0.6763, 0.2056, 0.9338], ["O", 0.1039, 0.1572, 0.7302], ["Mg", 0.8184, 0.119, 0.8022], ["O", 0.8807, 0.8346, 0.7029], ["O", 0.9365, 0.296, 0.6985], ["Mg", 0.608, 0.992, 0.797], ["Mg", 0.376, 0.4309, 0.5106], ["Mg", 0.5649, 0.5541, 0.771], ["Mg", 0.1515, 0.4243, 0.6283], ["Mg", 0.6519, 0.7604, 0.7898], ["Mg", 0.2378, 0.0059, 0.5737], ["Mg", 0.2726, 0.187, 0.7349], ["O", 0.48, 0.7979, 0.5399], ["Mg", 0.097, 0.0231, 0.7652], ["O", 0.7546, 0.7956, 0.9138], ["Mg", 0.3852, 0.7391, 0.6869], ["Mg", 0.5325, 0.6292, 0.9164], ["Mg", 0.2371, 0.0864, 0.8962], ["O", 0.3413, 0.3397, 0.9772], ["O", 0.4032, 0.3533, 0.4616], ["O", 0.5303, 0.2223, 0.9581], ["O", 0.9956, 0.556, 0.485], ["Mg", 0.3227, 0.9629, 0.8054], ["Mg", 0.0342, 0.0445, 0.6081], ["O", 0.8338, 0.4162, 0.8397], ["Mg", 0.1734, 0.7818, 0.7808]]}, "structure_after_r2scan": {"lattice_angstrom": [[12.272, 0.0, 0.0], [0.0, 12.272, 0.0], [0.0, 0.0, 34.694]], "sites_fractional": [["Ga", 0.9835, 0.9939, 0.4402], ["Ga", 0.2737, 0.2699, 0.4462], ["Ga", 0.9561, 0.4753, 0.4381], ["Ga", 0.2683, 0.7786, 0.4368], ["Ga", 0.468, 0.9755, 0.4525], ["Ga", 0.7593, 0.2757, 0.4462], ["Ga", 0.4812, 0.4739, 0.4411], ["Ga", 0.7843, 0.7829, 0.4429], ["Sb", 0.1254, 0.3766, 0.4022], ["Sb", 0.3721, 0.1197, 0.4019], ["Sb", 0.1237, 0.8835, 0.3953], ["Sb", 0.3719, 0.6207, 0.399], ["Sb", 0.6265, 0.3771, 0.3974], ["Sb", 0.8701, 0.1353, 0.4004], ["Sb", 0.6219, 0.8809, 0.4053], ["Sb", 0.8693, 0.63, 0.3958], ["Ga", 0.0018, 0.2501, 0.3552], ["Ga", 0.2524, 0.0047, 0.3529], ["Ga", 0.0025, 0.7492, 0.3531], ["Ga", 0.2464, 0.4991, 0.3542], ["Ga", 0.4976, 0.2457, 0.3555], ["Ga", 0.7462, 0.0006, 0.3566], ["Ga", 0.5056, 0.7525, 0.3567], ["Ga", 0.7482, 0.5021, 0.3525], ["Sb", 0.125, 0.125, 0.3095], ["Sb", 0.375, 0.375, 0.3095], ["Sb", 0.125, 0.625, 0.3095], ["Sb", 0.375, 0.875, 0.3095], ["Sb", 0.625, 0.125, 0.3095], ["Sb", 0.875, 0.375, 0.3095], ["Sb", 0.625, 0.625, 0.3095], ["Sb", 0.875, 0.875, 0.3095], ["Ga", 0.0, 0.0, 0.2653], ["Ga", 0.25, 0.25, 0.2653], ["Ga", 0.0, 0.5, 0.2653], ["Ga", 0.25, 0.75, 0.2653], ["Ga", 0.5, 0.0, 0.2653], ["Ga", 0.75, 0.25, 0.2653], ["Ga", 0.5, 0.5, 0.2653], ["Ga", 0.75, 0.75, 0.2653], ["Sb", 0.125, 0.375, 0.2211], ["Sb", 0.375, 0.125, 0.2211], ["Sb", 0.125, 0.875, 0.2211], ["Sb", 0.375, 0.625, 0.2211], ["Sb", 0.625, 0.375, 0.2211], ["Sb", 0.875, 0.125, 0.2211], ["Sb", 0.625, 0.875, 0.2211], ["Sb", 0.875, 0.625, 0.2211], ["Ga", 0.0, 0.25, 0.1769], ["Ga", 0.25, 0.0, 0.1769], ["Ga", 0.0, 0.75, 0.1769], ["Ga", 0.25, 0.5, 0.1769], ["Ga", 0.5, 0.25, 0.1769], ["Ga", 0.75, 0.0, 0.1769], ["Ga", 0.5, 0.75, 0.1769], ["Ga", 0.75, 0.5, 0.1769], ["Sb", 0.125, 0.125, 0.1326], ["Sb", 0.375, 0.375, 0.1326], ["Sb", 0.125, 0.625, 0.1326], ["Sb", 0.375, 0.875, 0.1326], ["Sb", 0.625, 0.125, 0.1326], ["Sb", 0.875, 0.375, 0.1326], ["Sb", 0.625, 0.625, 0.1326], ["Sb", 0.875, 0.875, 0.1326], ["Ga", 0.0045, 0.993, 0.0866], ["Ga", 0.2588, 0.2403, 0.0915], ["Ga", 0.0006, 0.5046, 0.0892], ["Ga", 0.2474, 0.7468, 0.084], ["Ga", 0.5096, 0.9947, 0.0881], ["Ga", 0.7446, 0.2512, 0.0866], ["Ga", 0.4992, 0.5043, 0.0858], ["Ga", 0.7482, 0.7507, 0.0865], ["Sb", 0.1322, 0.3678, 0.0529], ["Sb", 0.3822, 0.1192, 0.0458], ["Sb", 0.1271, 0.8764, 0.036], ["Sb", 0.3654, 0.6123, 0.037], ["Sb", 0.6282, 0.3839, 0.0395], ["Sb", 0.8687, 0.1144, 0.045], ["Sb", 0.6283, 0.8764, 0.0383], ["Sb", 0.8814, 0.6317, 0.0426], ["Ga", 0.0019, 0.2471, 0.0116], ["Ga", 0.2866, 0.9799, 0.9955], ["Ga", 0.974, 0.7746, 0.9918], ["Ga", 0.2509, 0.45, 0.9968], ["Ga", 0.4732, 0.2736, 0.0021], ["Ga", 0.7815, 0.99, 0.9907], ["Ga", 0.4707, 0.7688, 0.9988], ["Ga", 0.8043, 0.4679, 0.0007], ["O", 0.5575, 0.0734, 0.6629], ["O", 0.3491, 0.019, 0.7531], ["Mg", 0.459, 0.1421, 0.7784], ["O", 0.4364, 0.8909, 0.6847], ["Mg", 0.7899, 0.053, 0.8865], ["Mg", 0.0995, 0.2416, 0.6879], ["O", 0.4658, 0.1559, 0.8883], ["O", 0.6985, 0.8568, 0.6639], ["O", 0.8896, 0.8951, 0.9752], ["O", 0.2017, 0.3609, 0.68], ["O", 0.4889, 0.0548, 0.4972], ["O", 0.4664, 0.463, 0.9043], ["O", 0.0508, 0.0275, 0.4864], ["Mg", 0.971, 0.4423, 0.6828], ["O", 0.9984, 0.3028, 0.5411], ["Mg", 0.9833, 0.1346, 0.5292], ["O", 0.2041, 0.5834, 0.7755], ["O", 0.1801, 0.548, 0.6079], ["Mg", 0.7987, 0.5319, 0.7368], ["O", 0.0708, 0.7944, 0.8624], ["O", 0.973, 0.8004, 0.5329], ["O", 0.2379, 0.479, 0.518], ["Mg", 0.2871, 0.5819, 0.6458], ["Mg", 0.9613, 0.7192, 0.8276], ["O", 0.3148, 0.23, 0.7888], ["O", 0.3136, 0.8056, 0.8092], ["O", 0.0756, 0.2146, 0.967], ["Mg", 0.4052, 0.826, 0.9201], ["Mg", 0.2074, 0.1747, 0.6047], ["O", 0.579, 0.072, 0.7471], ["Mg", 0.6878, 0.7478, 0.6208], ["O", 0.3361, 0.0876, 0.5976], ["O", 0.3099, 0.7349, 0.64], ["O", 0.6396, 0.4917, 0.8235], ["O", 0.8458, 0.5119, 0.9523], ["Mg", 0.6388, 0.8651, 0.9371], ["Mg", 0.9515, 0.3506, 0.7937], ["O", 0.1492, 0.4596, 0.9581], ["Mg", 0.3423, 0.9723, 0.6399], ["O", 0.7992, 0.2597, 0.6207], ["O", 0.7857, 0.7213, 0.491], ["Mg", 0.8381, 0.9355, 0.6694], ["Mg", 0.6621, 0.2892, 0.5872], ["Mg", 0.7012, 0.078, 0.5137], ["Mg", 0.3091, 0.8881, 0.7203], ["Mg", 0.5683, 0.3206, 0.7396], ["O", 0.473, 0.0354, 0.8188], ["Mg", 0.7605, 0.5373, 0.5841], ["Mg", 0.8797, 0.8598, 0.7619], ["Mg", 0.7739, 0.9974, 0.5822], ["Mg", 0.525, 0.2295, 0.6672], ["O", 0.6965, 0.4121, 0.7543], ["Mg", 0.0533, 0.5754, 0.7517], ["O", 0.72, 0.8764, 0.762], ["Mg", 0.8252, 0.3256, 0.8871], ["Mg", 0.8076, 0.3226, 0.7249], ["O", 0.8096, 0.6496, 0.6228], ["O", 0.9066, 0.3565, 0.9969], ["O", 0.9959, 0.3599, 0.9043], ["Mg", 0.8447, 0.8946, 0.5127], ["O", 0.082, 0.139, 0.644], ["Mg", 0.9035, 0.4234, 0.5183], ["O", 0.8565, 0.2299, 0.773], ["O", 0.5345, 0.7027, 0.6321], ["Mg", 0.9422, 0.1371, 0.7342], ["O", 0.1437, 0.8934, 0.7212], ["Mg", 0.0209, 0.5651, 0.6006], ["Mg", 0.901, 0.8539, 0.9195], ["O", 0.8588, 0.3816, 0.4638], ["O", 0.1744, 0.9303, 0.6216], ["Mg", 0.0441, 0.7696, 0.7143], ["Mg", 0.4227, 0.3039, 0.9128], ["Mg", 0.4138, 0.3463, 0.5856], ["O", 0.6321, 0.0795, 0.5677], ["O", 0.0261, 0.7393, 0.7724], ["Mg", 0.2168, 0.8448, 0.8508], ["Mg", 0.2345, 0.2837, 0.8359], ["O", 0.5155, 0.2562, 0.6135], ["Mg", 0.7203, 0.7853, 0.714], ["Mg", 0.2302, 0.2278, 0.9579], ["O", 0.7585, 0.8306, 0.5764], ["Mg", 0.1917, 0.4981, 0.8211], ["O", 0.0232, 0.6108, 0.6972], ["Mg", 0.1753, 0.7666, 0.6114], ["Mg", 0.5223, 0.5398, 0.6244], ["O", 0.4733, 0.9254, 0.6018], ["Mg", 0.462, 0.0819, 0.94], ["Mg", 0.8902, 0.1628, 0.653], ["O", 0.2237, 0.2316, 0.4947], ["O", 0.9838, 0.7247, 0.9411], ["O", 0.8014, 0.718, 0.8196], ["Mg", 0.032, 0.9648, 0.8531], ["O", 0.4464, 0.4544, 0.7504], ["O", 0.8175, 0.4584, 0.6885], ["Mg", 0.3322, 0.8066, 0.5155], ["Mg", 0.5008, 0.0982, 0.6017], ["O", 0.0776, 0.0738, 0.8907], ["O", 0.6847, 0.5711, 0.8942], ["Mg", 0.4206, 0.7705, 0.5955], ["Mg", 0.3747, 0.6047, 0.7597], ["O", 0.2385, 0.9354, 0.5209], ["Mg", 0.7068, 0.3566, 0.8068], ["O", 0.1167, 0.0931, 0.5621], ["O", 0.8517, 0.0495, 0.5348], ["O", 0.696, 0.6494, 0.7422], ["Mg", 0.7442, 0.8261, 0.8567], ["Mg", 0.357, 0.3929, 0.7013], ["O", 0.277, 0.7344, 0.5634], ["Mg", 0.9861, 0.4308, 0.9555], ["Mg", 0.4571, 0.7501, 0.83], ["Mg", 0.464, 0.9976, 0.8707], ["Mg", 0.6766, 0.1035, 0.7042], ["O", 0.4302, 0.2463, 0.7139], ["O", 0.5351, 0.7384, 0.9517], ["O", 0.0908, 0.373, 0.8245], ["O", 0.0207, 0.7212, 0.6193], ["O", 0.3624, 0.8604, 0.9767], ["O", 0.4152, 0.6904, 0.8827], ["Mg", 0.5799, 0.1836, 0.8476], ["Mg", 0.8145, 0.6336, 0.9192], ["Mg", 0.0006, 0.19, 0.9177], ["O", 0.5972, 0.8392, 0.8321], ["O", 0.9392, 0.4697, 0.7577], ["O", 0.6627, 0.295, 0.8828], ["O", 0.3255, 0.4267, 0.8358], ["O", 0.6524, 0.6016, 0.5485], ["O", 0.8322, 0.0734, 0.698], ["Mg", 0.5436, 0.9449, 0.5421], ["O", 0.8775, 0.9321, 0.8688], ["O", 0.1704, 0.5458, 0.8772], ["Mg", 0.1578, 0.5771, 0.4849], ["Mg", 0.5016, 0.6208, 0.5369], ["O", 0.8876, 0.8884, 0.4564], ["O", 0.7691, 0.3879, 0.5512], ["O", 0.6643, 0.2679, 0.6951], ["Mg", 0.9154, 0.6792, 0.6622], ["Mg", 0.1617, 0.3323, 0.5349], ["O", 0.8895, 0.0106, 0.6228], ["O", 0.7157, 0.0247, 0.9432], ["Mg", 0.349, 0.5412, 0.8766], ["O", 0.5149, 0.9444, 0.919], ["O", 0.6779, 0.9175, 0.5101], ["Mg", 0.0655, 0.6636, 0.8967], ["Mg", 0.1596, 0.4022, 0.9059], ["O", 0.3797, 0.8546, 0.4613], ["O", 0.1956, 0.7316, 0.482], ["O", 0.707, 0.0783, 0.8364], ["O", 0.6734, 0.2131, 0.4833], ["Mg", 0.9882, 0.4559, 0.8597], ["Mg", 0.6728, 0.7611, 0.53], ["Mg", 0.1916, 0.0799, 0.5055], ["Mg", 0.6299, 0.4465, 0.5271], ["O", 0.4087, 0.5009, 0.6636], ["Mg", 0.4125, 0.3612, 0.7957], ["O", 0.5525, 0.2717, 0.7986], ["O", 0.163, 0.9723, 0.8167], ["Mg", 0.4557, 0.0413, 0.7082], ["Mg", 0.6033, 0.4436, 0.8756], ["O", 0.5055, 0.3296, 0.5361], ["Mg", 0.1481, 0.0198, 0.6807], ["Mg", 0.5149, 0.2171, 0.4952], ["O", 0.2446, 0.3201, 0.5858], ["Mg", 0.9051, 0.335, 0.5884], ["O", 0.5046, 0.6618, 0.787], ["Mg", 0.9217, 0.6599, 0.5103], ["Mg", 0.7718, 0.5676, 0.8438], ["Mg", 0.101, 0.8599, 0.5065], ["O", 0.8394, 0.1858, 0.9116], ["O", 0.2978, 0.0633, 0.6831], ["O", 0.9995, 0.4197, 0.6253], ["Mg", 0.8986, 0.748, 0.5832], ["O", 0.4203, 0.5203, 0.5738], ["O", 0.6484, 0.4466, 0.6148], ["Mg", 0.5591, 0.9163, 0.6503], ["O", 0.9148, 0.5671, 0.557], ["O", 0.3228, 0.7259, 0.7271], ["O", 0.2515, 0.2692, 0.8996], ["O", 0.3155, 0.933, 0.8822], ["Mg", 0.7282, 0.3748, 0.6552], ["O", 0.9409, 0.0052, 0.7754], ["O", 0.9317, 0.6024, 0.8696], ["Mg", 0.2707, 0.5735, 0.5637], ["O", 0.2974, 0.0796, 0.9532], ["O", 0.5074, 0.5217, 0.4914], ["Mg", 0.6795, 0.196, 0.9322], ["O", 0.1113, 0.1252, 0.7287], ["Mg", 0.8209, 0.0912, 0.7981], ["O", 0.891, 0.8103, 0.7028], ["O", 0.9468, 0.2714, 0.6969], ["Mg", 0.6092, 0.971, 0.7943], ["Mg", 0.3907, 0.4228, 0.5114], ["Mg", 0.5909, 0.5355, 0.7709], ["Mg", 0.1602, 0.3986, 0.626], ["Mg", 0.6588, 0.7414, 0.7888], ["Mg", 0.2423, 0.9825, 0.5724], ["Mg", 0.2786, 0.1567, 0.7345], ["O", 0.491, 0.7799, 0.5383], ["Mg", 0.1016, 0.9954, 0.7656], ["O", 0.7574, 0.7869, 0.9119], ["Mg", 0.4223, 0.7324, 0.6791], ["Mg", 0.5405, 0.6206, 0.9136], ["Mg", 0.2318, 0.0631, 0.9], ["O", 0.3452, 0.3343, 0.9773], ["O", 0.4026, 0.3463, 0.4606], ["O", 0.5352, 0.2175, 0.9578], ["O", 0.004, 0.5406, 0.4841], ["Mg", 0.3262, 0.9711, 0.805], ["Mg", 0.0403, 0.02, 0.6069], ["O", 0.849, 0.398, 0.8371], ["Mg", 0.2092, 0.7433, 0.772]]}, "definitions": "The barrier for holes is the channel's valence edge less the insulator's, and that for electrons is the insulator's conduction edge less the channel's. By our own rule, the glass's valence edge passes over one filled level for every 20 anions, which in oxides usually puts it 0.2 to 0.7 eV under the highest, and with nitrogen can put it further. Its conduction edge passes over up to as many empty levels that are spread over fewer than ten atoms.", "run_times": ["r²SCAN and HSE06 on the channel's crystal in our DFT code (8 atoms): 64 s on 16 vCPUs (AMD EPYC).", "melt, quench and vibrations of the glass with PET-MAD, 6 runs (132 atoms): 2,167 to 2,276 s each on 4 vCPUs (AMD EPYC).", "r²SCAN relaxation of the glass in our DFT code, 6 runs (132 atoms): 111 to 925 s each on 16 vCPUs (AMD EPYC, Intel Xeon).", "levels of the glass in our DFT code, once with HSE06 and twice with dielectric-dependent PBE0, 6 runs (132 atoms): 323 to 548 s each on 16 vCPUs (AMD EPYC).", "melt and quench of the insulator on the channel with PET-MAD, 10 runs (298 atoms): 864 to 1,946 s each on 16 vCPUs (AMD EPYC, Intel Xeon).", "r²SCAN relaxation of the stack in our DFT code, 10 runs (298 atoms): 398 to 759 s each on 16 vCPUs (AMD EPYC, Intel Xeon)."]}